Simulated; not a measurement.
{"step": "chain-C6* → 2 CCC*", "abbreviations": {"chain-C6": "a chain of bare carbon atoms, C6"}, "face": "C54-TiSi₂(111)", "about": "Part of a survey of atoms and small clusters of C, B, Si and P, some with N or O, which a precursor or co-reactant might leave in the thermal atomic layer deposition of TiSi2 on itself. The slab was cut from the crystal at rev-vdW-DF2's lattice (a = 4.805, b = 8.267, c = 8.541 Å), and is 6.9 Å thick, with its lowest 42% of atoms held and Si outermost. In rev-vdW-DF2 it had the lowest surface energy of 26 endings of 9 low-index faces that aren't polar, each in its smallest cell, at chemical potentials midway between those of the film's equilibria with its two neighbouring solids. In rev-vdW-DF2's tests of this slab with Cl, CO and an adatom, a finer k-mesh than the energies' moved an energy of adsorption by up to 0.01 eV (1.1%), a wider cell (where the site was the same) by 0.006 eV (0.5%), and more held layers by 0.04 eV (3.5%), where the percentages are of those energies' mean size. The film is taken to be this form of the crystal, though it may grow in another, or be amorphous.", "method": "Plane-wave PAW DFT in our DFT code. rev-vdW-DF2 made the structures and vibrations, from starts that learned potentials proposed, and r²SCAN+rVV10, optB88-vdW and RPBE are single points on those structures. optB88-vdW is close kin to rev-vdW-DF2, so their agreement shows little, and RPBE has no dispersion, so it binds large fragments too weakly. A star marks what is adsorbed. Each fragment is alone in its cell on a clean face, where a film that grows is crowded and rough. Energies are electronic, with no zero-point energy unless they say so. The slab is Ti24Si48, with its lowest 30 atoms held, in a cell of 1.36 nm² by 22.5 Å, with a dipole correction. Its k-mesh is 2×2 shifted for structures and 3×3 for energies, which are extrapolated from a Gaussian smearing of 0.2 eV. Each energy had a search for lower electronic states. rev-vdW-DF2's also tested for a magnet, and the other methods have spin only where it found one. Wavenumbers are with the slab held still, so by the reduced mass the stretch of a bond to one of its atoms is too low, by up to about half where that atom is much the lighter. Reactants and products are each at their lowest found, and apart, from runs that aren't among those timed here. Atoms count as bonded within 1.22 times the sum of their covalent radii plus 0.1 Å, and hollows of different stacking aren't told apart.", "search": "The learned potential PET-MAD began 18 scans and 40 guesses with the bonds half made, and refined the lowest, which it also tried at 24 other places. Another learned potential climbed from 32 copies of the lowest tops. DFT tried 4 of the lowest paths, and a lower one may exist. Moves between sites and conformers are taken to be faster than the step. One calculator jumped between all these structures, which is the likely cause of any warning on its trajectory's energy.", "known_errors": ["Against 15 barriers of small molecules on Ru, Rh, Ir and NiAl, derived from measurements (three are those of functionals that match molecular beams, one of them RPBE), the mean absolute error was 0.41 eV (46% of the mean size) in rev-vdW-DF2, 0.50 (55%) in r²SCAN+rVV10, 0.35 (39%) in optB88-vdW and 0.16 (18%) in RPBE. On average rev-vdW-DF2 put the 7 from the gas 0.56 eV (77%) too low, the 5 splittings on the surface 0.29 eV (31%) too low and the 3 recombinations 0.28 eV (22%) too high. In rev-vdW-DF2, 29 differences between them of over 0.2 eV (0.87 on average) were 58% off, and 86% had the right sign. So rev-vdW-DF2 missed our pass mark (0.2 eV and 25%, with differences under 50% off and 85% right in sign). RPBE met it. Trends between faces are barely tested. No measured case had a halogen, a precursor or a large ligand, or was on Mo or a silicide.", "No measured case had B, Si, P, a bare cluster or a C–C scission, and the error in an energy of formation grows with each atom.", "A random 162 steps were searched again on PET-MAD alone, about three times as hard and from another seed. In rev-vdW-DF2 its top was over 0.1 eV lower (about 14% of a typical barrier) in 24, and that much higher in 11. Only 10 of the lower ones were converged saddles that lead to the products, and those were at most 0.5 eV lower.", "As a test of the program alone, VASP made r²SCAN+rVV10 single points on the same structures for 1099 steps of smaller fragments without spin. Its barriers differed from our DFT code's by a mean 0.004 eV (0.6% of their mean size), and by at most 0.03."], "outcome": "The top is a saddle that was converged on DFT's forces, with a negative curvature along its mode. DFT relaxations from its two sides gave the structures before and after it. Those could stop at 0.05 eV/Å, so either may be a shelf and no true minimum.", "top_above_the_reactants_eV": {"rev-vdW-DF2": 1.7, "r²SCAN+rVV10": 1.75, "optB88-vdW": 1.73, "RPBE": 1.81, "range": "0.11 eV, 6% of their mean size (0.05 eV without RPBE)"}, "reaction_energy_eV": {"rev-vdW-DF2": 0.02, "r²SCAN+rVV10": 0.19, "optB88-vdW": 0.0, "RPBE": 0.34, "range": "0.34 eV, 247% of their mean size (0.19 eV without RPBE)", "signs": "too near zero to tell"}, "rates": {"about": "By transition-state theory, at kT/h over the highest in free energy of the top and the two sides, with no tunnelling, diffusion or count of equivalent paths. Where two fragments meet, a constant is per site, and is to be multiplied by both coverages. The adsorbate's atoms vibrate harmonically on a rigid slab, with imaginary modes and those under 50 cm⁻¹ raised to that, which understates the entropy of what is loosely bound.", "°C": [200, 300, 400], "forward": {"rev-vdW-DF2_zero_point_change_to_the_top_eV": -0.1, "rev-vdW-DF2_prefactor_over_the_top_at_300_°C_per_s": "3.3e+13", "log10_rate_constant_per_s": {"rev-vdW-DF2": [-3.6, -0.5, 1.7], "r²SCAN+rVV10": [-4.1, -0.9, 1.3], "optB88-vdW": [-3.9, -0.8, 1.5], "RPBE": [-4.8, -1.5, 0.8], "range": [1.2, 1.0, 0.9], "range_without_RPBE": [0.5, 0.4, 0.4]}}, "backward": {"rev-vdW-DF2_zero_point_change_to_the_top_eV": -0.04, "rev-vdW-DF2_prefactor_over_the_top_at_300_°C_per_s": "1.6e+13", "log10_rate_constant_per_s": {"rev-vdW-DF2": [-4.4, -1.2, 1.0], "r²SCAN+rVV10": [-3.0, -0.1, 1.9], "optB88-vdW": [-4.8, -1.6, 0.6], "RPBE": [-2.2, 0.6, 2.5], "range": [2.6, 2.2, 1.9], "range_without_RPBE": [1.8, 1.5, 1.3]}}}, "in_rev-vdW-DF2": {"apart": {"chain-C6*": "C to 2 Si and 1 Ti; C to 1 Si and 1 Ti (×2); C to 1 Si and 2 Ti (×2); C to 2 Si and 3 Ti", "CCC*": "C to 2 Si and 2 Ti; C to 1 Si and 2 Ti; C to 1 Si and 3 Ti"}, "along_the_path": {"before": {"eV_against_the_top_on_the_structures_mesh": -0.41, "parting_C3–C4_Å": 1.46, "bonded": "C to 2 Si and 2 Ti; C to 1 Si and 2 Ti (×2); C to 1 Si and 1 Ti (×2); C to 2 Si and 1 Ti"}, "top": {"eV_against_the_top_on_the_structures_mesh": 0.0, "parting_C3–C4_Å": 1.94, "bonded": "C to 2 Si and 2 Ti (×2); C to 1 Si and 2 Ti (×2); C to 1 Si and 1 Ti (×2)"}, "after": {"eV_against_the_top_on_the_structures_mesh": -0.53, "parting_C3–C4_Å": 2.92, "bonded": "C to 2 Si and 2 Ti (×2); C to 1 Si and 2 Ti (×3); C to 1 Si and 1 Ti"}}, "at_the_top": {"bonds_to_the_slab_Å": {"C1–Si(s)": [1.89, 1.95], "C1–Ti(s)": [2.27, 2.43], "C2–Ti(s)": [2.21, 2.47], "C2–Si(s)": [2.28], "C3–Si(s)": [1.9], "C3–Ti(s)": [2.28], "C4–Si(s)": [1.97, 2.38], "C4–Ti(s)": [2.0, 2.41], "C5–Si(s)": [1.9], "C5–Ti(s)": [2.31], "C6–Si(s)": [1.87], "C6–Ti(s)": [2.13, 2.29]}, "own_bonds_Å": {"C1–C2": 1.43, "C2–C3": 1.34, "C4–C5": 1.42, "C5–C6": 1.41}, "bader_charge_e": -5.59, "bader_charges_e": {"C1": -1.48, "C2": -0.5, "C3": -0.7, "C4": -0.99, "C5": -0.69, "C6": -1.23}, "work_function_eV": {"clean": 4.68, "with_it": 4.67}, "d_band_centre_of_the_bonded_atoms_when_clean_eV": 1.09, "largest_move_of_a_slab_atom_Å": 1.26, "wavenumbers_cm-1": "297i 245 286 326 348 353 384 414 448 502 529 548 575 678 961 1146 1296 1475", "structure_Å": "C1 0.00 0.00 0.18; C2 0.82 -1.17 0.26; C3 1.27 -2.36 0.67; C4 3.00 -3.11 0.20; C5 2.86 -4.44 0.67; C6 3.81 -5.39 0.24; Ti(s) -0.39 -0.88 -1.87; Ti(s) -0.49 2.11 -0.91; Si(s) 1.58 0.77 -0.66; Si(s) -1.89 0.13 0.17; Ti(s) 2.62 -1.55 -0.98; Si(s) 0.97 -4.24 0.73; Ti(s) 2.72 -4.64 -1.63; Si(s) 4.75 -2.92 -0.67; Ti(s) 5.56 -5.38 -0.97; Si(s) 3.94 -7.26 0.10"}}, "doubts": ["Some of these results are doubtful; see the notes after them."], "notes_on_the_results": {"doubts": ["chain-C6* moves an atom of the slab by 0.92 Å, so it doesn't simply lie on the face as that was cut.", "CCC* moves an atom of the slab by 0.86 Å, so it doesn't simply lie on the face as that was cut.", "The top moves an atom of the slab by 1.26 Å, so it doesn't simply lie on the face as that was cut."]}, "run_times": ["a search for a fragment's poses with the learned potential PET-MAD (78 atoms): 663 s on 16 vCPUs (Intel Xeon).", "a search for a step's saddles with the learned potential PET-MAD (78 atoms): 511 s on 16 vCPUs (Intel Xeon).", "rev-vdW-DF2 search for a saddle and its ends in our DFT code, with the learned potential PET-MAD choosing the steps, 2 runs (78 atoms): 492 to 727 s each on 16 vCPUs (AMD EPYC, Intel Xeon).", "rev-vdW-DF2 relaxation of a slab in our DFT code (72 atoms): 25 s on 16 vCPUs (AMD EPYC).", "rev-vdW-DF2 single point on a slab in our DFT code, with a search for lower electronic states, 3 runs (72 to 78 atoms): 15 to 491 s each on 16 vCPUs (AMD EPYC, Intel Xeon).", "r²SCAN+rVV10 single point on a slab in our DFT code, with a search for lower electronic states, 2 runs (72 to 78 atoms): 68 to 189 s each on 16 vCPUs (AMD EPYC).", "optB88-vdW single point on a slab in our DFT code, with a search for lower electronic states, 2 runs (72 to 78 atoms): 23 to 40 s each on 16 vCPUs (AMD EPYC).", "RPBE single point on a slab in our DFT code, with a search for lower electronic states, 2 runs (72 to 78 atoms): 31 to 45 s each on 16 vCPUs (AMD EPYC).", "searches for saddles and their ends with a learned potential, and not DFT (78 atoms): 17 s on one shared H100.", "rev-vdW-DF2 force constants of an adsorbate by finite differences in our DFT code (78 atoms): 518 s on 16 vCPUs (AMD EPYC)."]}